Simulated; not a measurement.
{"formula": "Nb4N3", "space_group": "I4/mmm", "property": "surface energy and work function", "of": {"face": "(1 0 0)", "termination": "Nb4N3, with Nb4N3 at 2.20 Å beneath it as cut"}, "method": {"name": "r²SCAN on a slab", "program": "dft", "known_error": "In our r²SCAN tests, work functions were 0.2 eV too low on average and up to 0.7 (37 faces of 16 crystals), and five elements' mean surface energies within 21% of measurement; compounds' are untested."}, "notes": ["The surface stress is rough: in our test on one face of a metal, it went from 0.8 to 1.9 N/m with the mesh and the thickness.", "The cut breaks 42.2 Nb–Nb (3.02 to 3.14 Å) and 15.8 Nb–N (2.20 Å) bonds per nm², for the two new faces together.", "The slab is bare and stoichiometric. A learned potential (PET-OMat) chose its cut and starting positions, from which r²SCAN relaxed it. A reconstruction may have been missed, and no other thickness was tried."], "structure": {"cell": {"a": 4.394, "c": 8.622}, "sites": [["Nb", "4c", 0, 0.5, 0], ["Nb", "4e", 0, 0, 0.2596], ["N", "2a", 0, 0, 0], ["N", "4d", 0, 0.5, 0.25]], "relaxed_in": "r²SCAN", "starting_structure": "a calculated one from the Materials Project", "slab": {"atoms": 35, "thickness_A": 11.0, "surface_cell": {"a": 4.39, "b": 8.62, "gamma": 90.0}}}, "values": {"surface_energy_J_per_m2": 1.76, "work_function_eV": 3.1, "tensile_surface_stress_averaged_over_directions_N_per_m": 3.9, "outer_atoms_move_out_from_slab_middle_A": {"N": 0.16, "Nb": {"least": -0.16, "greatest": -0.04}}}, "ground_state": {"method": "r²SCAN", "program": "dft", "energy_above_hull_meV_per_atom": 80, "magnetic_order": "none"}, "run_times": {"this_property": ["The learned potential PET-OMat, screening and relaxations of candidate slabs, 3 runs (at most 112 atoms): from 30 s (1 face) to 2.1 min (12 faces) on 16 vCPUs, summing to 3.4 min.", "r²SCAN relaxation in a fixed cell, 4 runs (cell with vacuum): from 53 s (28 atoms, 81 k-points, 5 steps) to 7.5 min (56 atoms, 35 k-points, 6 steps) on 16 vCPUs, summing to 14 min.", "r²SCAN single point, 6 runs: from 20 s (7 atoms, 2,730 k-points) to 87 s (56 atoms, 77 k-points, cell with vacuum) on 16 vCPUs, summing to 4.5 min.", "r²SCAN single point, 2 runs (7 atoms): 26 s (2,704 k-points) and 69 s (2,873 k-points) on 4 vCPUs (AMD EPYC).", "Together these used 6.0 vCPU-hours.", "These runs were for 4 cuts of its faces together."]}}